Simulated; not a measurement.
{"formula": "TiSe2", "space_group": "P-3m1", "property": "the elastic constants, and the bulk, shear and Young's moduli", "method": {"name": "small strains, starting from the crystal as relaxed in PBE+D3", "program": "our DFT code", "run_in": "PBE+D3", "as_run": ["Our DFT code strained the relaxed crystal, in PBE+D3."], "by_quantity": ["bulk modulus: PBE+D3, Hill's mean"], "in_general": "The cell is strained slightly along each independent direction, its atoms are relaxed, and the elastic constants are read from the stresses, in the ground state's own method and magnetic order. The moduli are Hill's means for a dense polycrystal at 0 K. They say how a perfect crystal gives at first, and nothing of when it yields or breaks. Our DFT code, VASP or ABINIT gives the forces and stresses, and our own scripts fit the constants to them. Outside our DFT code they also relax the atoms, and they correct VASP's stress for its cutoff."}, "notes": ["Our DFT code strained the relaxed crystal, in PBE+D3."], "structure": {"cell": {"a": 3.481, "c": 5.87}, "sites": [["Ti", "1a", 0, 0, 0], ["Se", "2d", "1/3", "2/3", 0.2647]], "relaxed_in": "PBE+D3", "starting_structure": "a measured one from the Crystallography Open Database"}, "values": {"bulk_modulus_in_GPa": 44, "shear_modulus_in_GPa": 30, "Young's_modulus_in_GPa": 74}, "notes_on_the_results": {"notes": ["Elastic constants in GPa (atoms relaxed under strains of about 2%, x along a and y in the plane of a and b): C₁₁ = 118, C₁₂ = 25.9, C₁₃ = 18.8, C₃₃ = 57.9, C₄₄ = 21.6, C₁₄ = −7.2.", "A polycrystal, by Hill's mean: bulk modulus 44.0 GPa, shear modulus 30.4 GPa, Young's modulus 74.1 GPa, Poisson's ratio 0.22."]}, "run_times": {"this_calculation": ["Our DFT code, PBE+D3 relaxation in a fixed cell for the elastic constants, 4 runs (3 atoms, 5,733 k-points): from 22 s (4 steps) to 69 s (5 steps) on 16 vCPUs, summing to 2.7 min."]}}